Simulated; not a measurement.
{"step": "CH3CHCH2* → CH3CCH2* + H*", "face": "TiN(100)", "about": "Part of a network of reactions for the thermal atomic layer deposition of TiN on itself. The slab was cut from the crystal at rev-vdW-DF2's lattice (a = 4.230 Å), and is 6.4 Å thick, with its lowest 50% of atoms held and N and Ti outermost. In rev-vdW-DF2 it had the lowest surface energy of 6 endings with the film's own formula, of 6 low-index faces that aren't polar, each in its smallest cell. In rev-vdW-DF2's tests of this slab with Cl, CO and an adatom, a finer k-mesh than the energies' moved an energy of adsorption by up to 0.03 eV (1.4%), a wider cell (where the site was the same) by 0.010 eV (0.5%), and more held layers by 0.12 eV (6.2%), where the percentages are of those energies' mean size. Its low work function can bring the program's warning of density in the vacuum, but 7.5 Å more vacuum moved the energies of NH₃, NH₂ and Br by under 0.001 eV (0.1% of their binding). Vibrations are taken on a rigid slab, so by the reduced mass the stretch of a bond to one of its N, other than H's, can be a quarter or more too low.", "method": "Plane-wave PAW DFT in our DFT code. rev-vdW-DF2 made the structures and vibrations, from starts that learned potentials proposed, and r²SCAN+rVV10, optB88-vdW and RPBE are single points on those structures. optB88-vdW is close kin to rev-vdW-DF2, so their agreement shows little, and RPBE has no dispersion, so it binds large fragments too weakly. A star marks what is adsorbed. Each fragment is alone in its cell on a clean face, where a film that grows is crowded and rough. Energies are electronic, with no zero-point energy unless they say so. The slab is Ti48N48, with its lowest 48 atoms held, in a cell of 1.07 nm² by 22.5 Å, with a dipole correction. Its k-mesh is 2×2 shifted for structures and 3×3 for energies, which are extrapolated from a Gaussian smearing of 0.2 eV. Each energy had a search for lower electronic states. rev-vdW-DF2's also tested for a magnet, and the other methods have spin only where it found one. Wavenumbers are with the slab held still, so by the reduced mass the stretch of a bond to one of its atoms is too low, by up to about half where that atom is much the lighter. Reactants and products are each at their lowest found, and apart, from runs that aren't among those timed here. Free molecules and solids were relaxed in rev-vdW-DF2 too, in cells and meshes of their own, and each method has one cutoff for them and the slab. Atoms count as bonded within 1.22 times the sum of their covalent radii plus 0.1 Å, and hollows of different stacking aren't told apart.", "search": "The learned potential PET-MAD began 18 scans and 40 guesses with the bonds half made, and refined the lowest, which it also tried at 24 other places. Another learned potential climbed from 32 copies of the lowest tops. DFT tried 2 of the lowest paths, and a lower one may exist. Moves between sites and conformers are taken to be faster than the step. One calculator jumped between all these structures, which is the likely cause of any warning on its trajectory's energy.", "known_errors": ["Against 15 barriers of small molecules on Ru, Rh, Ir and NiAl, derived from measurements (three are those of functionals that match molecular beams, one of them RPBE), the mean absolute error was 0.41 eV (46% of the mean size) in rev-vdW-DF2, 0.50 (55%) in r²SCAN+rVV10, 0.35 (39%) in optB88-vdW and 0.16 (18%) in RPBE. On average rev-vdW-DF2 put the 7 from the gas 0.56 eV (77%) too low, the 5 splittings on the surface 0.29 eV (31%) too low and the 3 recombinations 0.28 eV (22%) too high. In rev-vdW-DF2, 29 differences between them of over 0.2 eV (0.87 on average) were 58% off, and 86% had the right sign. So rev-vdW-DF2 missed our pass mark (0.2 eV and 25%, with differences under 50% off and 85% right in sign). RPBE met it. Trends between faces are barely tested. No measured case had a halogen, a precursor or a large ligand, or was on Mo or a silicide.", "A random 162 steps were searched again on PET-MAD alone, about three times as hard and from another seed. In rev-vdW-DF2 its top was over 0.1 eV lower (about 14% of a typical barrier) in 24, and that much higher in 11. Only 10 of the lower ones were converged saddles that lead to the products, and those were at most 0.5 eV lower.", "As a test of the program alone, VASP made r²SCAN+rVV10 single points on the same structures for 1099 steps of smaller fragments without spin. Its barriers differed from our DFT code's by a mean 0.004 eV (0.6% of their mean size), and by at most 0.03."], "outcome": "The top is a saddle that was converged on DFT's forces, with a negative curvature along its mode. DFT relaxations from its two sides gave the structures before and after it. Those could stop at 0.05 eV/Å, so either may be a shelf and no true minimum.", "top_above_the_reactants_eV": {"rev-vdW-DF2": 1.47, "r²SCAN+rVV10": 1.49, "optB88-vdW": 1.53, "RPBE": 1.48, "range": "0.06 eV, 4% of their mean size (0.06 eV without RPBE)"}, "top_above_the_free_molecule_eV": {"rev-vdW-DF2": 0.94, "r²SCAN+rVV10": 0.84, "optB88-vdW": 0.9, "RPBE": 1.72, "range": "0.88 eV, 80% of their mean size (0.10 eV without RPBE)", "signs": "agree"}, "reaction_energy_eV": {"rev-vdW-DF2": 1.06, "r²SCAN+rVV10": 0.85, "optB88-vdW": 0.96, "RPBE": 0.93, "range": "0.21 eV, 22% of their mean size (0.21 eV without RPBE)", "signs": "agree"}, "rates": {"about": "By transition-state theory, at kT/h over the highest in free energy of the top and the two sides, with no tunnelling, diffusion or count of equivalent paths. Where two fragments meet, a constant is per site, and is to be multiplied by both coverages. The adsorbate's atoms vibrate harmonically on a rigid slab, with imaginary modes and those under 50 cm⁻¹ raised to that, which understates the entropy of what is loosely bound.", "°C": [200, 300, 400], "forward": {"rev-vdW-DF2_zero_point_change_to_the_top_eV": -0.15, "rev-vdW-DF2_prefactor_over_the_top_at_300_°C_per_s": "1.7e+12", "log10_rate_constant_per_s": {"rev-vdW-DF2": [-1.8, 0.7, 2.4], "r²SCAN+rVV10": [-2.0, 0.5, 2.2], "optB88-vdW": [-2.4, 0.2, 2.0], "RPBE": [-1.9, 0.6, 2.3], "range": [0.6, 0.5, 0.4], "range_without_RPBE": [0.6, 0.5, 0.4]}}, "backward": {"rev-vdW-DF2_zero_point_change_to_the_top_eV": 0.03, "rev-vdW-DF2_prefactor_over_the_top_at_300_°C_per_s": "3.0e+12", "log10_rate_constant_per_s": {"rev-vdW-DF2": [7.9, 8.7, 9.2], "r²SCAN+rVV10": [5.3, 6.6, 7.5], "optB88-vdW": [6.1, 7.2, 8.0], "RPBE": [6.4, 7.4, 8.2], "range": [2.6, 2.1, 1.7], "range_without_RPBE": [2.6, 2.1, 1.7]}}, "from_the_gas": {"about": "Of an ideal gas that is trapped at every collision, and then either leaves or takes this step, on 15 sites a nm².", "collisions_per_site_and_s_at_10_Pa": [12000.0, 11000.0, 10000.0], "log10_chance_per_collision": {"rev-vdW-DF2": [-13.2, -11.5, -10.3], "r²SCAN+rVV10": [-12.1, -10.6, -9.5], "optB88-vdW": [-12.8, -11.2, -10.0], "RPBE": [-21.5, -18.3, -16.1], "range": [9.4, 7.7, 6.6], "range_without_RPBE": [1.1, 0.9, 0.8]}}}, "in_rev-vdW-DF2": {"apart": {"CH3CHCH2*": "no bond to the slab", "CH3CCH2*": "C to 1 Ti", "H*": "H to 1 Ti"}, "along_the_path": {"before": {"eV_against_the_top_on_the_structures_mesh": -1.42, "parting_C4–H5_Å": 1.1, "bonded": "no bond to the slab"}, "top": {"eV_against_the_top_on_the_structures_mesh": 0.0, "parting_C4–H5_Å": 1.53, "bonded": "C to 1 Ti; H to 1 N and 1 Ti"}, "after": {"eV_against_the_top_on_the_structures_mesh": -0.16, "parting_C4–H5_Å": 2.16, "bonded": "C to 1 Ti; H to 1 N"}}, "at_the_top": {"bonds_to_the_slab_Å": {"C4–Ti(s)": [2.36], "H5–N(s)": [1.23], "H5–Ti(s)": [1.96]}, "own_bonds_Å": {"C1–H2": 1.1, "C1–H3": 1.09, "C1–C4": 1.34, "C4–C6": 1.51, "C6–H7": 1.1, "C6–H8": 1.1, "C6–H9": 1.11}, "bader_charge_e": -0.18, "bader_charges_e": {"C1": -0.1, "H2": -0.0, "H3": 0.0, "C4": -0.36, "H5": 0.32, "C6": 0.02, "H7": -0.01, "H8": -0.0, "H9": -0.05}, "work_function_eV": {"clean": 3.17, "with_it": 3.36}, "d_band_centre_of_the_bonded_atoms_when_clean_eV": 0.79, "largest_move_of_a_slab_atom_Å": 0.14, "wavenumbers_cm-1": "955i 69 90 98 206 213 239 437 477 676 904 910 957 1009 1045 1141 1341 1370 1410 1421 1475 1576 2844 2925 2965 2967 3063", "structure_Å": "C1 0.00 0.00 2.99; H2 0.03 0.03 4.09; H3 -1.00 -0.02 2.54; C4 1.12 -0.01 2.25; H5 1.22 -1.00 1.10; C6 2.46 -0.01 2.94; H7 2.38 -0.16 4.03; H8 3.01 0.93 2.75; H9 3.12 -0.81 2.55; Ti(s) 0.98 0.57 -0.03; N(s) 1.41 -1.62 0.05"}}, "notes": ["In RPBE the reactant lies above the free molecule at this structure, so that method's rates here mean little.", "No barrier was sought between the gas and its adsorbed state."], "run_times": ["a search for a fragment's poses with the learned potential PET-MAD (105 atoms): 548 s on 16 vCPUs (Intel Xeon).", "a search for a step's saddles with the learned potential PET-MAD (105 atoms): 1,160 s on 16 vCPUs (AMD EPYC).", "rev-vdW-DF2 search for a saddle and its ends in our DFT code, with the learned potential PET-MAD choosing the steps (105 atoms): 1,329 s on 16 vCPUs (Intel Xeon).", "rev-vdW-DF2 relaxation of a slab in our DFT code (96 atoms): 72 s on 16 vCPUs (Intel Xeon).", "rev-vdW-DF2 single point on a slab in our DFT code, with a search for lower electronic states, 3 runs (96 to 105 atoms): 50 to 417 s each on 16 vCPUs (AMD EPYC, Intel Xeon).", "r²SCAN+rVV10 single point on a slab in our DFT code, with a search for lower electronic states, 2 runs (96 to 105 atoms): 131 to 156 s each on 16 vCPUs (AMD EPYC).", "optB88-vdW single point on a slab in our DFT code, with a search for lower electronic states, 2 runs (96 to 105 atoms): 54 to 105 s each on 16 vCPUs (AMD EPYC, Intel Xeon).", "RPBE single point on a slab in our DFT code, with a search for lower electronic states, 2 runs (96 to 105 atoms): 47 to 48 s each on 16 vCPUs (AMD EPYC, Intel Xeon).", "searches for saddles and their ends with a learned potential, and not DFT (105 atoms): 23 s on one shared H100.", "rev-vdW-DF2 force constants of an adsorbate by finite differences in our DFT code, 2 runs (105 atoms): 464 to 803 s each on 16 vCPUs (AMD EPYC)."]}